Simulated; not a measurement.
{"formula": "ErHBr2", "space_group": "R3m", "property": "effective masses", "method": {"name": "r²SCAN+rVV10 without spin–orbit coupling or phonons, as the bare bands' conductivity masses, averaged over each edge's carriers at 300 K", "program": "Our DFT code and BoltzTraP2 26.3.1", "known_error": "We have no test with 4f electrons in the core, and in our tests against HSE06 with spin–orbit coupling, r²SCAN's mean masses were 8% off for the electrons of 12 semiconductors and 13% off for the holes of nine, which were mostly too light."}, "notes": ["A carrier's mass is the harmonic mean over directions.", "The distance to the next band is the least at one k-point, among the states within 0.1 eV of the edge.", "Real 4f levels, which are left out, can lie within the gap, and then take the place of a band edge.", "Coordinates of k are in the reciprocal axes of the conventional cell.", "The remaining notes are on the crystal's structure and ground state.", "Er is calculated as trivalent, with its 4f electrons held in the core, so their moment and levels are left out. Its PAW file is pslibrary's, regenerated with an added f projector that was set by agreement with VASP.", "The gap in r²SCAN+rVV10 is usually too narrow, but the 4f levels that are left out, above all Pr's and Tb's, can really lie inside a wide gap, and make the real one narrower still."], "values": {"electron_mass_mₑ": 1.0, "electron_masses_by_direction_mₑ": {"in the ab plane": 1.4, "along c": 0.7}, "electron_density_of_states_mass_mₑ": 4.2, "effective_density_of_conduction_states_at_300_K_per_cm3": 2.1e+20, "conduction_bottom_at": "near k = (0.18, 0.02, 0)", "distance_to_the_next_conduction_band_eV": 0.16, "hole_mass_mₑ": 1.2, "hole_masses_by_direction_mₑ": {"in the ab plane": 1.6, "along c": 0.85}, "hole_density_of_states_mass_mₑ": 1.6, "effective_density_of_valence_states_at_300_K_per_cm3": 5.3e+19, "valence_top_at": "zone-boundary point k = (0, 0, 1.5)", "distance_to_the_next_valence_band_eV": 0.95}, "structure": {"cell": {"a": 3.759, "c": 20.968}, "sites": [["Er", "3a", 0, 0, 0], ["H", "3a", 0, 0, 0.3333], ["Br", "3a", 0, 0, 0.5763], ["Br", "3a", 0, 0, 0.757]], "relaxed_in": "r²SCAN+rVV10", "starting_structure": "a calculated one from the Alexandria database"}, "ground_state": {"method": "r²SCAN+rVV10", "program": "our DFT code", "energy_above_hull_meV_per_atom": 0, "magnetic_order_without_4f_moments": "none"}, "run_times": {"this_property": ["Our DFT code, r²SCAN+rVV10 single point with band energies, 6 runs (4 atoms, 108 k-points): from 5 s (bands at 1 k-point) to 11 s (bands at 320 k-points) on 4 vCPUs (Intel Xeon), summing to 52 s.", "BoltzTraP2, band interpolation and Boltzmann transport (4 atoms, 4 bands, 514 irreducible k-points): 10 s on 4 vCPUs (AMD EPYC).", "Together these used 4.1 vCPU-minutes."]}}